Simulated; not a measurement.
{"material": "ZrO2 with Ga on 6.25% of the cation sites and compensating vacancies on 1.56% of the O sites, as a (111) film at -2% biaxial strain", "wanted": "its permittivity, stiffness and piezoelectric constants", "series": ["Fluorite oxides with 2 Ga on cation sites and 1 anion vacancy, in a cell of 32 formula units, as a (111) film at -2% strain: the host changes", "ZrO2 with 2 X on cation sites and 1 anion vacancy, in a cell of 32 formula units, as a (111) film at -2% strain: the element X changes", "ZrO2 with 2 Ga on cation sites and 1 anion vacancy, in a cell of 32 formula units, as a (111) film: the strain changes", "ZrO2 with 2n Ga on cation sites and n anion vacancies, in a cell of 32 formula units, as a (111) film at -2% strain: the number n changes"], "method": "Plane-wave PAW DFT in our DFT code, at 0 K, in a neutral periodic cell of 32 formula units, Zr30Ga2O63, with a smooth cutoff centred at 570 eV (510 in HSE06). Structures were searched with the learned potential PET-MAD, and relaxed on the forces of r²SCAN+rVV10. The cations are in one fixed quasi-random arrangement. Vacancies and guest anions are on the lowest sites that a search of each stress-free phase found. The search for the tetragonal phase leans against forms in which Hf and Zr lose their eighth bond, so such a form can lie lower. The film is a bulk cell with no surfaces, whose plane is held at this strain from the same composition's stress-free polar phase (positive is tensile). It can stretch and shear out of that plane. The other phases are clamped to that plane, each in the lowest of the orientations that fit it best. One that wasn't found may last in an orientation that fits less well. Values in r²SCAN, PBEsol and LDA are each relaxed again in that functional, on its own lattice. Gaps are between the last filled and the first empty level on four k-points that include Γ, after a search for lower electronic states, and HSE06's are on the r²SCAN+rVV10 structures. Optical permittivities and Born charges are by perturbation theory, on k-points that our DFT code refines. The ions' harmonic response, the stiffness and the Berry phases are by finite differences on the k-point (¼, ¼, ¼).", "definitions": "Permittivities are relative and at fixed strain, stiffnesses are at fixed field, and piezoelectric constants are the proper ones. All are those of one domain, with no part from moving walls, hopping defects or a change of phase. Axes 1, 2 and 3 are x, y and z, which lie along or near each cell's a, b and c. In the polar phase a is the long axis, and c points along the polarisation as counted from the fluorite structure. The tetragonal phase has a cell like the fluorite's, and its fourfold axis is that of its largest shift, which is usually a. d33f is along the normal of the film, with the plane across it clamped. A mean is a third of the trace. Stiffnesses are the slopes of the stress in the strained state, and C13 is that of σ3. The effective polar frequency is that at which one vibration with all the Born charges' strength would give the ions' part of the permittivity. The shifts are means along axis 3, for a field or a strain along it, and linearity is tested only there. Coordinations are Hoppe's effective ones.", "known_errors": ["Mean errors of r²SCAN+rVV10 against measurements at room temperature, with marks that were set beforehand: monoclinic and polar fluorites' static permittivity, 17% on 4 values (mark 25%); bulk yttria-stabilised zirconia's static permittivity, 21% on 4 values (mark 20%) and 44% on 1 change with doping, which misses; doped tetragonal and cubic films' static permittivity, 41% on 6 values (mark 25%), which misses; yttria-stabilised zirconia's optical permittivity, 9% on 1 value (mark 10%).", "For HfO2 and its alloys alone, the sizes were off by these amounts: static permittivity −31 to +145% (8 values).", "For ZrO2 and its alloys alone, the sizes were off by these amounts: static permittivity −11 to +27% (6 values); optical permittivity +9% (1 value).", "Laboratories differ by up to about half on these permittivities. Stiffnesses, piezoelectric constants, strained films and uncompensated vacancies weren't checked against measurements.", "Against denser k-meshes, in one or two doped cells, the semilocal permittivities, stiffnesses and e33 moved by 0.2% at most, and the shears' e by under 2%, but the one k-point splits tetragonal HfO2's two equal principal values by up to 6%.", "In 16 polar cells VASP, along our DFT code's patterns of shifts, differed on average by 2.9% in the ions' part of ε33, 3.7% in e33 and 0.6% in C33.", "In 3 doped hafnias, the standard deviation between two or three quasi-random arrangements was 0 to 2% in the monoclinic phase's mean static permittivity, 1 to 5% in the polar one's, 18 to 39% in the tetragonal one's and 7 to 43% in e33.", "In 5 doped zirconias, the standard deviation between two or three quasi-random arrangements was 0 to 1% in the monoclinic phase's mean static permittivity, 1 to 10% in the polar one's, 2 to 7% in the tetragonal one's and 3 to 32% in e33."], "doubts": ["Some of these results are doubtful; see the notes after them."], "phases": {"polar orthorhombic (Pca2₁)": {"not_found": "It relaxed to a structure nearer to the tetragonal phase. It ended 0.17 Å rms from the pure tetragonal phase, with 0 atoms over 0.7 Å from its sites, and 8% of the way to the polar phase."}, "tetragonal (P4₂/nmc)": {"orientation": "It has its fourfold axis at about 55° to the film's normal.", "mean_static_permittivity": {"r²SCAN+rVV10": 44.1, "r²SCAN": 34.2, "PBEsol": 48.2, "LDA": 35.5}, "static_permittivity_normal_to_the_film": {"r²SCAN+rVV10": 59.9, "r²SCAN": 38.5, "PBEsol": 66.1, "LDA": 43.4}, "static_permittivity's_principal_values": {"r²SCAN+rVV10": [18.9, 36.3, 77.0], "r²SCAN": [18.8, 36.9, 46.8], "PBEsol": [20.2, 38.8, 85.6], "LDA": [20.5, 33.8, 52.0]}, "mean_optical_permittivity": {"r²SCAN+rVV10": 4.99, "r²SCAN": 4.92, "PBEsol": 5.45, "LDA": 5.47}, "gap_eV": {"r²SCAN+rVV10": 4.35, "r²SCAN": 4.3, "PBEsol": 3.91, "LDA": 3.96, "HSE06": 5.48}, "lattice_constants_A": {"r²SCAN+rVV10": [5.209, 5.057, 5.066], "r²SCAN": [5.251, 5.092, 5.099], "PBEsol": [5.192, 5.048, 5.056], "LDA": [5.12, 5.006, 5.015]}, "share_of_Hf_and_Zr_with_eight_bonds_of_those_that_vacancies_allow": {"r²SCAN+rVV10": 0.84, "r²SCAN": 0.53, "PBEsol": 0.84, "LDA": 0.88}, "what_explains_them_in_r²SCAN+rVV10": {"angles_deg": [87.8, 88.4, 88.2], "volume_per_cation_site_A3": 33.31, "density_g_per_cm3": 6.05, "by_element": {"Ga": {"coordination": 4.0, "bond_A": 1.88, "bader_charge_e": 2.0, "mean_born_charge_e": 3.37, "shift_against_O_pm_per_MV_per_cm": 1.96}, "Zr": {"coordination": 6.5, "bond_A": 2.143, "bader_charge_e": 2.69, "mean_born_charge_e": 5.36, "shift_against_O_pm_per_MV_per_cm": 2.23}, "O": {"coordination": 3.2, "bond_A": 2.126, "bader_charge_e": -1.34, "mean_born_charge_e": -2.66}}, "mean_stress_in_the_plane_GPa": -1.8, "anions'_mean_tetragonal_shift_along_a_b_c_A": [0.28, 0.01, 0.05], "vacancies'_and_guest_anions'_sites": [{"what": "anion vacancy", "bonded_sites": ["Ga", "Zr", "Zr", "Zr"], "nearest_dopant_A": 2.4}], "effective_polar_frequency_per_cm": 216, "ions'_part_of_the_permittivity_33": {"linear": 52.5, "between fields of ±1 MV/cm": 53.9}}}, "monoclinic (P2₁/c)": {"not_found": "It relaxed to a structure nearer to the tetragonal phase. It ended 0.28 Å rms from the pure tetragonal phase, with 0 atoms over 0.7 Å from its sites, and 25% of the way to the monoclinic phase."}}, "changes": {"from": "ZrO2 with Ga on 6.25% of the cation sites and compensating vacancies on 1.56% of the O sites, as a (111) film at 0% biaxial strain", "the tetragonal phase's static permittivity normal to the film, with its fourfold axis at about 55° to the film's normal": {"r²SCAN+rVV10": 19.1, "r²SCAN": -6.1, "PBEsol": 22.6, "LDA": 7.3, "methods_agree_on_the_sign": "no"}}, "r²SCAN+rVV10_structure_of_the_tetragonal_phase": {"cell_A": [[10.415, 0.213, 0.176], [0.104, 10.113, 0.176], [0.104, 0.213, 10.129]], "fractional_positions": {"Ga": "0.9866 0.9929 0.9925; 0.2577 0.5092 0.2612", "Zr": "0.9984 0.9986 0.4979; 0.9899 0.2321 0.2335; 0.9978 0.2301 0.7541; 0.9906 0.4832 0.9931; 0.9940 0.4843 0.5104; 0.9960 0.7596 0.2337; 0.0022 0.7529 0.7553; 0.2527 0.0077 0.2621; 0.2511 0.0055 0.7656; 0.2532 0.2633 0.0229; 0.2508 0.2623 0.5083; 0.2445 0.5009 0.7595; 0.2508 0.7541 0.0111; 0.2615 0.7581 0.5103; 0.4933 0.0008 0.0068; 0.4989 0.0013 0.5069; 0.5004 0.2525 0.2557; 0.4950 0.2541 0.7528; 0.4969 0.5020 0.0013; 0.5008 0.5001 0.4986; 0.4988 0.7440 0.2534; 0.4960 0.7496 0.7532; 0.7467 0.9963 0.2540; 0.7452 0.9994 0.7543; 0.7404 0.2467 0.9977; 0.7495 0.2494 0.4988; 0.7683 0.5047 0.2583; 0.7523 0.5040 0.7531; 0.7473 0.7467 0.0043; 0.7583 0.7520 0.5076", "O": "0.1507 0.1285 0.1365; 0.0998 0.1305 0.3801; 0.1496 0.1201 0.6302; 0.0872 0.0948 0.8771; 0.0933 0.3702 0.1239; 0.1590 0.4189 0.3903; 0.0979 0.3618 0.6300; 0.1455 0.3587 0.8752; 0.1572 0.6366 0.1680; 0.1509 0.6127 0.6066; 0.0972 0.6102 0.8783; 0.0880 0.8737 0.0927; 0.1496 0.8521 0.3568; 0.1003 0.8638 0.6076; 0.1623 0.8432 0.8465; 0.3981 0.1339 0.1352; 0.3474 0.1210 0.3880; 0.3991 0.1285 0.6349; 0.3406 0.1261 0.8898; 0.3439 0.3933 0.1462; 0.4091 0.3608 0.3976; 0.3477 0.3780 0.6375; 0.3944 0.3744 0.8888; 0.4088 0.6447 0.1120; 0.3505 0.6198 0.3709; 0.4021 0.6314 0.6223; 0.3464 0.6240 0.8733; 0.3420 0.8856 0.1294; 0.4023 0.8722 0.3830; 0.3525 0.8802 0.6309; 0.4005 0.8749 0.8841; 0.6464 0.1164 0.1248; 0.6011 0.1230 0.3776; 0.6470 0.1224 0.6242; 0.5924 0.1253 0.8781; 0.5910 0.3612 0.1122; 0.6543 0.3732 0.3644; 0.5995 0.3702 0.6187; 0.6439 0.3747 0.8669; 0.6536 0.6124 0.1271; 0.6135 0.6232 0.3764; 0.6506 0.6238 0.6246; 0.6017 0.6262 0.8765; 0.5954 0.8703 0.1300; 0.6504 0.8728 0.3834; 0.6032 0.8735 0.6316; 0.6473 0.8759 0.8817; 0.8985 0.1067 0.1095; 0.8472 0.1260 0.3635; 0.8983 0.1261 0.6151; 0.8367 0.1336 0.8587; 0.8422 0.3630 0.1252; 0.9075 0.3697 0.3720; 0.8474 0.3780 0.6181; 0.8944 0.3715 0.8702; 0.9064 0.6143 0.1244; 0.8777 0.6257 0.3775; 0.9029 0.6235 0.6306; 0.8484 0.6256 0.8755; 0.8389 0.8539 0.1412; 0.9014 0.8774 0.3782; 0.8521 0.8729 0.6326; 0.9007 0.8778 0.8844"}}, "notes_on_the_results": {"doubts": ["In r²SCAN the tetragonal cell has distorted with the cell's own period, and only 53% of the Hf and Zr that could have eight bonds keep them. That can halve its permittivity. The other methods are in a less distorted form."]}, "run_times": ["one phase's search with PET-MAD, and its r²SCAN+rVV10 relaxations in our DFT code, 3 runs (95 atoms): 657 to 851 s each on 4 vCPUs (AMD EPYC).", "one phase's search with PET-MAD, and its r²SCAN+rVV10 relaxations in our DFT code, 3 runs (95 atoms): 830 to 1,547 s each on 8 vCPUs (AMD EPYC).", "one phase's r²SCAN+rVV10 relaxations in our DFT code as a clamped film, with starts and steps from PET-MAD, 3 runs (95 atoms): 166 to 513 s each on 8 vCPUs (AMD EPYC, Intel Xeon).", "r²SCAN+rVV10 relaxations and responses to fields and strains, for 1 phase, in our DFT code (95 atoms): 1,016 s on 16 vCPUs (Intel Xeon).", "the phases relaxed again in r²SCAN, in our DFT code, with steps from PET-MAD (95 atoms): 196 s on 8 vCPUs (Intel Xeon).", "r²SCAN relaxations and responses to fields and strains, for 1 phase, in our DFT code (95 atoms): 463 s on 16 vCPUs (Intel Xeon).", "the phases relaxed again in PBEsol, in our DFT code, with steps from PET-MAD (95 atoms): 124 s on 8 vCPUs (Intel Xeon).", "PBEsol relaxations and responses to fields and strains, for 1 phase, in our DFT code (95 atoms): 396 s on 16 vCPUs (Intel Xeon).", "the phases relaxed again in LDA, in our DFT code, with steps from PET-MAD (95 atoms): 346 s on 8 vCPUs (Intel Xeon).", "LDA relaxations and responses to fields and strains, for 1 phase, in our DFT code (95 atoms): 533 s on 16 vCPUs (Intel Xeon).", "HSE06 single points in our DFT code, with a search for lower electronic states (95 atoms): 288 s on 16 vCPUs (Intel Xeon)."]}